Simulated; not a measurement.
{"formula": "KMgP3O9", "space_group": "P-6c2", "property": "relaxed structure and formation energy", "method": {"name": "r²SCAN", "program": "dft", "known_error": "On oxides and halides in our tests, it missed measured formation enthalpies by 0.07 eV per atom and volumes by 1% on average. Its competing phases and elements may have used any of our builds. Put on one zero, their energies agreed within 0.13 meV per atom in nine of ten, but about one magnetic run in fifty ended in another state."}, "notes": ["The hull is built from a list of measured and predicted phases of these elements, in the same method. Most of those were relaxed by a learned potential and then loosely by DFT, which in a few left the potential's cell as it was.", "A label such as O1 counts that element's sites, in the structure's order.", "The formation energy is relative to bcc K, hcp Mg, black P (measured enthalpies usually start from red P or else from white P, which lies higher) and O₂ molecules.", "A real form can lie above another if it is made at high pressure or temperature. DFT can also misrank two forms, as r²SCAN puts rutile above anatase, and hcp Co above bcc.", "The gap in r²SCAN is typically 20 to 30% too narrow, by our tests."], "caution": "Some of these results are doubtful; see the notes after them.", "structure": {"cell": {"a": 6.623, "c": 9.822}, "sites": [["K", "2a", 0, 0, 0], ["Mg", "2c", "1/3", "2/3", 0], ["P", "6k", 0.4416, 0.049, 0.25], ["O", "6k", 0.4275, 0.2839, 0.25], ["O", "12l", 0.0741, 0.4115, 0.12]], "relaxed_in": "r²SCAN", "before_relaxation": {"source": "a measured one from the Crystallography Open Database", "space_group": "P-6c2", "cell": {"a": 6.605, "c": 9.772}, "sites": [["K", "2a", 0, 0, 0], ["Mg", "2c", "1/3", "2/3", 0], ["P", "6k", 0.4437, 0.0533, 0.25], ["O", "6k", 0.4187, 0.2773, 0.25], ["O", "12l", 0.0697, 0.4133, 0.125]]}}, "values": {"formation_energy_eV_per_atom": -2.553, "energy_above_hull_meV_per_atom": 6, "cohesive_energy_eV_per_atom": 5.29, "band_gap_eV": 5.83, "gap_is_direct": false, "least_direct_gap_eV": 6.04, "density_g_per_cm3": 2.67, "volume_Å3_per_atom": 13.32, "magnetic_order": "none", "dimensions_of_bonding": 3, "is_polar": false, "nearest_neighbours_Å": {"P–O": 1.49, "Mg–O": 2.07, "K–O": 2.78}, "neighbours": {"K": "12 O (6 at 2.78 and 6 at 3.50 Å)", "Mg": "6 O at 2.07 Å [MgO₆ octahedron]", "P": "4 O (2 at 1.49 and 2 at 1.60 Å)", "O1": "2 P at 1.60 Å (137° apart) and 2 K at 3.50 Å", "O2": "1 P at 1.49 Å, 1 Mg at 2.07 Å and 1 K at 2.78 Å"}, "shortest_distances_of_other_pairs_Å": {"K–P": 3.71, "K–Mg": 3.82}, "lowest_mixture_of_other_formulas": [{"formula": "MgP2O6", "space_group": "C2/c", "share_of_atoms": 0.643, "formation_energy_eV_per_atom": -2.595}, {"formula": "KPO3", "space_group": "P2_1/c", "share_of_atoms": 0.357, "formation_energy_eV_per_atom": -2.45, "structure_is_from": "the Materials Project"}], "energy_above_that_mixture_meV_per_atom": -10}, "measured": ["Measured at an unlisted temperature: a = 6.605 Å and c = 9.772 Å (Bulletin de la Societe Francaise de Mineralogie et de Cristallographie 90, 158, 1967; COD 1007257). The relaxed volume is 1.1% larger. In the measured cell, the relaxed fractional coordinates put every atom within 0.07 Å of its measured place.", "Measured: volume 13.19 Å³/atom (diffraction)."], "notes_on_the_results": {"notes": ["A learned potential took the relaxation's first steps, and DFT finished it. Its relaxation looked for no distortion of lower symmetry, except any that an order of spins or orbitals brings. A separate calculation of its harmonic phonons, in the same method, gave an imaginary mode. That may mean that the crystal would distort at 0 K. These values are for the structure as given.", "Through its 6 O, Mg shares corners with 6 P. Through its 4 O, P shares corners with 2 Mg and 2 P (P–O–P 137°). That count leaves out K.", "The crystal lies 6 meV per atom above another structure of this formula, one from our own calculations in space group R3. That structure has a formation energy of −2.559 eV per atom and 15.0 Å³ per atom, and is listed with 14 atoms in its primitive cell. On its own mesh of k-points, that structure's gap is 6.4 eV in r²SCAN.", "The relaxed crystal is itself among the listed phases, one from the Materials Project, and the Materials Project or the COD lists a sample in its space group.", "No moments survive from a start with parallel spins.", "The band gap is indirect, from M to Γ. The least direct gap lies at Γ."]}, "run_times": {"relaxation_and_ground_state": ["r²SCAN single point, 2 runs (28 atoms): 31 s (48 k-points, spin-polarised) and 35 s (144 k-points) on 4 vCPUs (AMD EPYC).", "r²SCAN relaxation (28 atoms, 48 k-points, 5 steps): 12 s on 16 vCPUs (AMD EPYC).", "r²SCAN single point with band energies, 2 runs (28 atoms, 48 k-points): 12 s (bands at 19 k-points) and 20 s (bands at 48 k-points) on 16 vCPUs (AMD EPYC).", "Together these used 16 vCPU-minutes."]}}